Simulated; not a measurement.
{"formula": "BaSrPd10", "space_group": "Pmmm", "property": "Bader charges", "method": {"name": "r²SCAN, with Bader's analysis of the density", "program": "our DFT code", "known_error": "In our tests on over 100 crystals, our DFT code's and VASP's mean charges of an element differed by 0.01 e in the median, and by about 0.3 e at most, in perchlorates, where our DFT code's match a calculation with all the electrons."}, "notes": ["A Bader charge is not an oxidation state: in a salt it's usually smaller, and in an alloy it also counts how the atoms share the space.", "Our own script averages the atoms' charges, and gives any maximum of the density on a bond between two like atoms of a non-metal or metalloid to those atoms.", "Electrons between the atoms, as in an electride, count as an atom's unless the density has a maximum there."], "structure": {"cell": {"a": 4.377, "b": 5.472, "c": 9.489}, "sites": [["Ba", "1a", 0, 0, 0], ["Sr", "1g", 0, 0.5, 0.5], ["Pd", "1d", 0.5, 0, 0.5], ["Pd", "1f", 0.5, 0.5, 0], ["Pd", "2q", 0, 0, 0.3369], ["Pd", "2r", 0, 0.5, 0.171], ["Pd", "4v", 0.5, 0.2515, 0.2539]], "relaxed_in": "r²SCAN", "starting_structure": "a calculated one from the Alexandria database"}, "values": {"mean_charges_e": {"Ba": 1.3, "Sr": 1.44, "Pd": -0.27}, "mean_basin_volumes_Å3": {"Ba": 23.4, "Sr": 17.9, "Pd": 18.6}}, "ground_state": {"method": "r²SCAN", "program": "our DFT code", "energy_above_hull_meV_per_atom": 1, "magnetic_order": "none"}, "run_times": {"this_property": ["Our DFT code, r²SCAN single point with Bader charges (12 atoms, 392 k-points): 20 s on 16 vCPUs (Intel Xeon)."]}}